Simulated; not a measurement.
{"formula": "DyNi(SO4)(OH)3", "space_group": "Pnma", "property": "band gap", "method": {"name": "HSE06, without phonons or spin–orbit coupling", "program": "our DFT code", "known_error": "In our tests on 44 magnetic insulators of 3d metals, HSE06 missed the measured gap, mostly an edge of absorption, by 0.7 eV on average, and was usually too wide."}, "notes": ["Real 4f levels can lie within the gap, and absorb light below it.", "Excitations within a partly filled d shell can absorb light far below this gap.", "Coordinates of k are in the reciprocal axes of the conventional cell.", "The remaining notes are on the crystal's structure and ground state.", "Dy is calculated as trivalent, with its 4f electrons held in the core, so their moment and levels are left out. Its PAW file is pslibrary's, regenerated with an added f projector that was set by agreement with VASP.", "r²SCAN+U can choose the wrong magnetic order, or give one to a crystal that really has none."], "caution": "The crystal's structure or ground state is in some doubt; see the notes after the results.", "structure": {"cell": {"a": 6.951, "b": 7.236, "c": 10.291}, "sites": [["Dy", "4c", 0.2395, 0.25, 0.197], ["Ni", "4a", 0, 0, 0], ["H", "4c", 0.2301, 0.25, 0.9256], ["H", "8d", 0.0231, 0.0486, 0.7623], ["S", "4c", 0.1199, 0.25, 0.5544], ["O", "4c", 0.0511, 0.25, 0.4171], ["O", "4c", 0.127, 0.25, 0.9896], ["O", "4c", 0.4595, 0.25, 0.8527], ["O", "8d", 0.0466, 0.5667, 0.8079], ["O", "8d", 0.2368, 0.0816, 0.5762]], "relaxed_in": "r²SCAN+U (U = 2.4 eV on Ni)", "starting_structure": "a measured one from the Crystallography Open Database"}, "values": {"band_gap_eV": 5.69, "gap_type": "indirect, but nearly direct", "valence_top_at": "Γ", "conduction_bottom_at": "zone-boundary point k = (0.5, 0.5, 0)", "least_direct_gap_eV": 5.7, "least_direct_gap_at": "Γ", "sizes_of_the_largest_moments_within_atomic_spheres_μB": {"Ni": 1.72}}, "ground_state": {"method": "r²SCAN+U", "program": "our DFT code", "energy_above_hull_meV_per_atom": 0, "band_gap_eV": 4.41, "magnetic_order_without_4f_moments": "antiferromagnetic"}, "notes_on_the_results": {"notes": ["The remaining notes are on the crystal's structure and ground state.", "Learned potentials relaxed some other structures of this formula and put them higher, and DFT didn't calculate them, so one may still be lower."]}, "run_times": {"this_property": ["Our DFT code, HSE06 single point with band energies (52 atoms, 18 k-points, bands at 6 k-points, spin-polarised): 13 min on 32 vCPUs (AMD EPYC)."]}}